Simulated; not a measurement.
{"formula": "CoRh5Zn4", "space_group": "P4/mmm", "property": "electric field gradients and quadrupole couplings", "method": {"name": "r²SCAN", "program": "dft", "known_error": "In our tests on 74 crystals, none a known magnet or with a U, 83 quadrupole couplings lay typically 10% from the measured ones, but small ones can be far off, and in four salts with nearly degenerate d orbitals Fe's Mössbauer splittings were mostly 1.6 to 3 times too large."}, "notes": ["The gradients are those of the magnetic state, whose order, uneven filling of the orbitals or slight distortion can give a site a gradient or an asymmetry that the structure's symmetry forbids.", "The remaining notes are on the crystal's structure and ground state.", "r²SCAN puts the magnetic metals Cr, Fe and Co too low in energy beside many of their compounds, so one that has been made can seem unstable, most of all where that element is among its competing phases.", "r²SCAN can give a metal moments that are too large, or that the real one lacks, and can choose the wrong order."], "caution": "Some of these results are doubtful; see the notes after them.", "structure": {"cell": {"a": 2.985, "c": 14.882}, "sites": [["Co", "1a", 0, 0, 0], ["Rh", "1d", 0.5, 0.5, 0.5], ["Rh", "2h", 0.5, 0.5, 0.0967], ["Rh", "2h", 0.5, 0.5, 0.2993], ["Zn", "2g", 0, 0, 0.2006], ["Zn", "2g", 0, 0, 0.4001]], "relaxed_in": "r²SCAN", "starting_structure": "a calculated one from the Alexandria database"}, "values": {"sites": null}, "ground_state": {"method": "r²SCAN", "program": "dft", "energy_above_hull_meV_per_atom": 4, "magnetic_order": "antiferromagnetic"}, "notes_on_the_results": {"notes": ["The gradients are for atoms at rest. Vzz is the tensor's principal value of largest size, in 10²¹ V/m², and η its asymmetry. C_Q is the size of eQVzz/h, for ⁵⁹Co, which has spin 7/2 and Q = +420 mb (Stone, IAEA, INDC(NDS)-0833, 2021). A site's number counts its element's sites in the structure's order. None is given as a value, since a gradient at Co didn't settle.", "The gradient at Co didn't settle, since its Vzz of about 0.00 changes by 0.11 on a coarser mesh of k-points.", "Vzz at other sites: Rh1 −0.01, Rh2 −2.36, Rh3 +0.36, Zn1 −0.15, Zn2 +0.04. Vzz at Rh1, Rh3 and Zn is unsure, since it changes much with the k-points.", "At another element's site that isn't called unsure, a coarser mesh of k-points may change the gradient by up to a quarter, or by 0.04 × 10²¹ V/m² where it is small.", "The remaining notes are on the crystal's structure and ground state.", "The ground state leaves out spin–orbit coupling, which is strong on Rh, and can change or remove the moments, and with them the order and any gap."]}, "run_times": {"this_property": ["r²SCAN single point with electric field gradients, 2 runs (20 atoms, spin-polarised): 96 s (324 k-points) and 2.1 min (900 k-points) on 16 vCPUs (AMD EPYC)."]}}